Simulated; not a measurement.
{"formula": "Ni3Ir7", "space_group": "C2/m", "property": "plasma frequency and Fermi velocity", "method": {"name": "r²SCAN", "program": "The DFT code and BoltzTraP2 26.3.1", "known_error": "In our tests on 28 metals, its plasma frequencies missed the measured ones by 13% in the median and were mostly too high, most of all in the magnets Fe and FeSn, at 1.7 and 2.6 times the measured."}, "notes": ["The sums over the Fermi surface are at 300 K, without spin–orbit coupling. The plasma frequency is Drude's, unscreened. All electrons are taken to have one mean free path λ, which isn't calculated. Correlations that make electrons heavier are left out.", "These are the figures of the magnetic order that is given, and can change much with that order.", "The remaining notes are on the crystal's structure and ground state.", "r²SCAN can give a metal moments that are too large, or that the real one lacks, and can choose the wrong order."], "caution": "Some of these results are doubtful; see the notes after them.", "structure": {"cell": {"a": 13.558, "b": 3.766, "c": 5.328, "beta": 101.63}, "sites": [["Ni", "2a", 0, 0, 0], ["Ni", "4i", 0.1981, 0, 0.5981], ["Ir", "2c", 0, 0, 0.5], ["Ir", "4i", 0.2013, 0, 0.107], ["Ir", "4i", 0.3985, 0, 0.6988], ["Ir", "4i", 0.3995, 0, 0.1968]], "relaxed_in": "r²SCAN", "starting_structure": "a calculated one from the Alexandria database"}, "values": {"plasma_frequency_eV": 5.03, "rms_fermi_velocity_1e5_m_per_s": 3.67, "resistivity_times_mean_free_path_1e-16_ohm_m2": 7.96, "lowest_plasma_frequency_eV": 4.15, "highest_plasma_frequency_eV": 5.75, "resistivity_times_mean_free_path_along_best_axis_1e-16_ohm_m2": 6.31, "resistivity_times_mean_free_path_along_worst_axis_1e-16_ohm_m2": 11.0, "spin_polarisation_of_current_percent": -13}, "ground_state": {"method": "r²SCAN", "program": "dft", "energy_above_hull_meV_per_atom": 70, "magnetic_order": "ferromagnetic"}, "notes_on_the_results": {"notes": ["The plasma frequency is 5.75 eV at 8° from c, 5.04 along b and 4.15 at 8° from the normal to the bc plane, with a root mean square of 5.03.", "The resistivity times λ is 6.31 × 10⁻¹⁶ Ω m² at 8° from c, 7.85 along b and 11.0 at 8° from the normal to the bc plane, with a harmonic mean of 7.96.", "The mean plasma frequency is 3.31 eV for the majority spin and 3.78 eV for the minority spin, which add in squares. In these sums the two spins have 0.43 and 0.52 states per eV and atom, with root-mean-square velocities of 3.59 and 3.74 × 10⁵ m/s. With one relaxation time, the current's spin polarisation is 13%, in favour of the minority spin.", "A check of the slopes at some points suggests that the interpolation makes the plasma frequency about 4% too low."]}, "run_times": {"this_property": ["r²SCAN single point with band energies, 40 runs (10 atoms, 756 k-points, spin-polarised): from 29 s (bands at 413 k-points) to 55 s (bands at 320 k-points) on 16 vCPUs (AMD EPYC), summing to 28 min.", "BoltzTraP2, band interpolation and Boltzmann transport, 3 runs (10 atoms, 22 bands): from 10 s (163 irreducible k-points) to 14 s (1,234 irreducible k-points) on 4 vCPUs (AMD EPYC), summing to 36 s.", "BoltzTraP2, band interpolation and Boltzmann transport, 2 runs (10 atoms, 22 bands): 35 s (3,302 irreducible k-points) and 6.6 min (9,967 irreducible k-points) on 32 vCPUs.", "Together these used 11 vCPU-hours."]}}